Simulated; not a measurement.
{"title": "Selective deposition: Si(NCO)₄ [tetrakis(isocyanato)silane] on a layer of the inhibitor SiMe₃(NMe₂) [(dimethylamino)trimethylsilane] on bare Ru(0001)", "layer": {"each_molecule_binds_by": "SiMe₃(NMe₂) → SiC₅H₁₄N* + ½ H₂", "molecules_in_the_full_cell": 3, "molecules_per_nm2": 1.9, "note": "The layer is taken as given here, whether or not it would form and last at a process's temperature."}, "notation": "A star marks what is bound to the surface, and an inhibitor's group is written as its formula in square brackets.", "series": [{"series": "Selective deposition: Si(NCO)₄ [tetrakis(isocyanato)silane] on a layer of SiMe₃(NMe₂) [(dimethylamino)trimethylsilane] on each surface", "what_changes": "the surface"}, {"series": "Selective deposition: each precursor on a layer of SiMe₃(NMe₂) [(dimethylamino)trimethylsilane] on bare Ru(0001)", "what_changes": "the precursor"}, {"series": "Selective deposition: Si(NCO)₄ [tetrakis(isocyanato)silane] on a layer of each inhibitor on bare Ru(0001)", "what_changes": "the inhibitor"}], "method": {"slab": "The slab was cut from the bulk crystal, with 4 atomic layers. The lowest 2 are held at the bulk's places. Its pattern was then repeated in a wider cell. Learned potentials proposed the layer's packing. For this record DFT relaxed all but the 50 held atoms of the slab's 163 (Ru₁₀₀Si₃C₁₅H₄₂N₃), in a periodic cell of 13.49 by 13.49 Å at 120° (1.57 nm²) that is 30 Å high. Those atoms and that height are the full layer's.", "dft": "Plane-wave PAW DFT, with a cutoff of 540 eV (around which the plane waves fade out), a 2×2 mesh of k-points shifted from Γ by 0.5 and 0.5 of a step, Gaussian smearing of 0.2 eV and a dipole correction. Each gas is one molecule in a box, at the same cutoff. Structures were converged on r²SCAN+rVV10's own forces, to 0.05 eV/Å, or at worst 0.1, unless a doubt says otherwise, by our optimiser, in which a learned potential only chooses the next point. Each energy is then a single point with a search for lower electronic states, magnetic ones included. The values in optB88-vdW and rev-vdW-DF2 are such single points on r²SCAN+rVV10's structures, and not those methods' own minima or saddles.", "search": "The structures were proposed by the potential PET-MAD (PET-MAD-S 1.6, learned from r²SCAN without spin), with D3(BJ) added. For binding, the whole precursor was dropped on the layer from up to 32 starts, and the lowest were briefly annealed with the layer. A reaction's own start counts as bound too, unless the potential's way in to it has a hump that would hinder it. A lower start behind such a hump is noted, or listed as a reaction if it binds by over 1.8 eV. Each search's energies count from the lowest, in DFT, of a few forms of the layer alone, among them any lower one that it had itself made. These reactions were searched, unless a note says otherwise: the sort that is fastest on the clean face and up to two others, at the roomiest places that the layer leaves, and the likeliest of a few sorts of attack on the inhibitor. For each, the precursor was lowered into the layer from up to 32 starts, held with its bonds half made, and annealed. The lowest structures were climbed to saddles, or scanned along those bonds. Where the top was low, the precursor was also drawn back out by stages, to look for a higher point on its way in. DFT then converged the best path's top and its products, but didn't follow the path between them. A saddle has a negative curvature in DFT along the reacting bonds, and may have soft unstable motions besides. Where none was reached, the top is a structure that springs held, without the springs' energy, which can lie above or below the true saddle. Where the way in has a top too, the values are for the one whose free energy at 500 K is estimated to be higher, and each rate takes whichever is higher by its own method and temperature. A second learned potential also annealed some of the best structures, and its structure is used where DFT found that clearly lower. A lower pose or path, or another reaction altogether, may exist.", "states": "All of these are r²SCAN+rVV10's, unless a key names another method. An atom's number is its place in the cell, and a bonded neighbour is any atom within about 1.3 times the sum of the covalent radii, which at a saddle can be a mere contact. Energies count from the surface before the step, with any arriving gas far away. The dipole is the whole cell's, and is positive where its positive end is on top. The room above a site is the mean distance to the inhibitors' nearest heavy atom from points 1.5, 3 and 4.5 Å above it, each counted up to 6 Å. Positions are those of the precursor and the atoms that hold it, with the vacuum along +z.", "rates": "Rates are by transition-state theory, from each named method's energies on r²SCAN+rVV10's structures, with a value for each temperature. The spread is the range of the methods' logarithms. rev-vdW-DF2 and optB88-vdW are close kin, so their agreement shows little. Gases are ideal, with their translation, rigid rotation, symmetry number and spin. Estimated vibrations come from a rule of ours, which turns a gas's rigid motions into soft vibrations and is fitted to calculated ones, so their prefactors are only typical ones. On 919 calculated states, most of them outside that fit, it misses the free energy's thermal part by 12% on average (about 13-fold in a rate at 280 °C), and by far more with bulky ligands, so it's shifted to match a like calculated state where there is one. For a bulky precursor that is bonded or reacting on an insulator's layer, that shift instead comes from fits of ours to how tightly its structure is held, made on about 4,000 calculated states. With each face left out in turn, they miss those states' thermal part by 5% on average (about threefold in a rate at 250 °C). They're less sure in the most crowded states, and at a top that is no saddle. On a conductor's layer the same fits are used, and are less sure, since they were made on insulators. They're corrected there by half of their mean miss on the clean face, for that precursor or else for others. Every site is taken to cover 0.2 nm², to match the calculated one, to ignore its neighbours and to trap each molecule that strikes it while it's empty. Desorption follows from that by detailed balance. “At once” marks a constant over kT/h, about 10¹³ s⁻¹, where this theory fails and no spread is given. A reaction's rate is how fast an unreacted site is converted for good, if that were its only reaction. A product can fall back until its by-product leaves, or until a further step uses it up, which is assumed to take a second. Only the time that a site spends unreacted is counted, so a rate can exceed that step's. The rate includes the wait for a molecule, so it can't exceed the collisions, and methods that all reach that limit may still differ on the barrier. Tunnelling, other conformers and a weakly bound molecule's free gliding are left out, so the spread isn't the whole error. These are single steps on an ideal face, and not rates of growth. An unbonded top on the way in has a loose molecule's estimate, plus 0.14 eV at 500 K, which is the mean excess of six such tops' own vibrations on oxides."}, "known_errors": ["This method's transition states missed our check against measurements: r²SCAN+rVV10 put 18 of 19, mostly of small molecules on silicon and metals, lower against the gas than experiments do, and was off by 0.38 eV on average (76% of their mean size, or 3.7 decades in a rate at 250 °C), and rev-vdW-DF2 by 0.30 eV (59%). A second check judged r²SCAN+rVV10's mean errors by pass marks that we fixed beforehand. Its measurements are mostly of small molecules, and its desorptions mostly of weakly bound ones, near 200 K. The 55 free-energy barriers to desorption from metals were 22% off, mostly too high, which passes, but is no better than guessing one value for all (rev-vdW-DF2 was 30% off, mostly too low, and misses). Without Au and Ag r²SCAN+rVV10's error is 32%, which would miss. The 31 on bare oxides and graphite were 18% off, which passes (rev-vdW-DF2 was 29% off, and misses). The 20 prefactors of desorption were 1.5 decades off, mostly too high, which only just passes, but is no better than guessing one value for all. The 16 free-energy barriers to a first reaction on metals were 26% off, mostly too low, which misses (rev-vdW-DF2 was 26% off, mostly too low, and misses). The 14 free-energy barriers to a layer's decomposition on metals were 51% off, mostly too high, which misses, and is no better than guessing one value for all (rev-vdW-DF2 was 50% off, and misses). The worst was four times too high, in a perfect layer that left its fragments no free site, and 3 more layers gave no value. The 10 chances that a precursor reacts at a collision were 4.2 decades off, too high in 8, which misses, and is no better than guessing one value for all (rev-vdW-DF2 was 4.0 decades off, too high in 8, and misses). About half of those references are our estimates from the dose that saturates a face, whereas the calculation is for its best site. The 12 chances that H₂ or CH₄ reacts at a collision with a metal were 1.6 decades off, too high in 12, which passes (rev-vdW-DF2 was 1.0 decades off, too high in 10, and passes). The 43 full layers' densities were 27% off, which misses. On metals the outcome was right for 42 of 43 molecules that react on heating, and 18 of 27 that leave whole, which misses. Another 5 of its slowest cases hadn't ended. No rate was checked for a precursor of Mo, Ru or Hf, on a native oxide, or for any precursor on a layer.", "The layer is one packing in a small periodic cell, on an ideal slab, and a missing molecule repeats in every cell. A real layer has a range of gaps, and boundaries and dirt, and can spread aside to make room. A co-reactant can also change it, as by hydrolysing a silane's remaining ligands. So these numbers don't say whether a real film grows. No barrier in a layer has been checked against a measurement.", "Forty cases on layers were searched again, from another seed and with twice the effort. In r²SCAN+rVV10, 76 bound states moved by 0.06 eV on average (5% of the binding), and three were lower by 0.2 to 0.9 eV. 126 reactions' tops moved by 0.15 eV (13% of their mean distance from the gas's level): 12 were lower by 0.2 to 1.3 eV, and 14 higher by 0.2 to 1.0. So the fastest rate at 250 °C moved over a hundredfold on 17 of 75 faces. Both searches share their potentials and their rules for sites, and can miss the same path.", "Outside the rates, energies are electronic ones, extrapolated to no smearing, with no zero-point, thermal or entropy terms and no spin–orbit coupling. They hold for this slab and coverage, and the slab's size wasn't varied for this case.", "These are calculated steps on ideal slabs, and no forecast of whether or where a film grows, even where the methods agree. A rule that we built on such steps called 22 of 50 published cases of selective deposition rightly (44%), where always saying “no selectivity” gets 25."], "on_the_layer_with_one_molecule_missing": {"the_layer_alone": {"room_above_the_roomiest_site_Å": 5.8, "work_function_eV": 3.49, "dipole_e_Å": 1.47}, "binding": {"value": {"quantity": "adsorption energy of the whole precursor, which is negative where it binds", "eV": {"r²SCAN+rVV10": -3.63, "optB88-vdW": -3.31, "rev-vdW-DF2": -3.27}, "agreement": "The slab's 3 methods with dispersion agree on the sign, and span 0.36 eV, or 10% of r²SCAN+rVV10's value."}, "held_by": "bonding of its C to the face's Ru and bonding of its N to the face's Ru", "shortest_distances_Å": {"its N to the face's Ru": 2.13, "its C to the face's Ru": 2.05}, "height_of_its_Si_above_the_undisturbed_layer's_highest_heavy_atom_Å": -1.8, "bader_charge_of_the_bound_molecule_e": -1.67}, "reactions": [{"sort": "scission of its Si–NCO bond", "equation": "Si(NCO)₄ → Si(NCO)₃* + NCO*", "outcome": "DFT converged a saddle. On the way in between the inhibitors, the potential found no hump that lay above both its own top of the reaction and a level 1.1 eV under the gas.", "doubts": ["Some of these results are doubtful; see the notes after them."], "values": [{"quantity": "energy of the saddle, from the layer and the gas apart", "eV": {"r²SCAN+rVV10": -2.11, "optB88-vdW": -1.79, "rev-vdW-DF2": -1.77}, "agreement": "The slab's 3 methods with dispersion agree on the sign, and span 0.34 eV, or 16% of r²SCAN+rVV10's value."}, {"quantity": "barrier, from the bound precursor to the saddle", "eV": {"r²SCAN+rVV10": 1.52, "optB88-vdW": 1.52, "rev-vdW-DF2": 1.51}, "agreement": "The slab's 3 methods with dispersion span 0.01 eV, or 1% of r²SCAN+rVV10's value."}, {"quantity": "that top less the same reaction's on the clean face, each from its own reactants apart, in its own cell and at its own best site, which needn't be the same one", "eV": {"r²SCAN+rVV10": -0.24, "optB88-vdW": -0.56, "rev-vdW-DF2": -0.33}, "agreement": "The slab's 3 methods with dispersion agree on the sign, and span 0.32 eV, or 133% of r²SCAN+rVV10's value."}, {"quantity": "reaction energy with all the products on the surface, from the layer and the gas apart", "eV": {"r²SCAN+rVV10": -2.59, "optB88-vdW": -2.31, "rev-vdW-DF2": -2.2}, "agreement": "The slab's 3 methods with dispersion agree on the sign, and span 0.39 eV, or 15% of r²SCAN+rVV10's value."}], "states": [{"state": "the reaction's top", "energy_eV": -2.11, "lengths_Å": {"Si143–N155": 2.07, "Si143–Ru87": 2.27, "N155–Ru91": 2.05}, "height_of_its_Si_above_the_undisturbed_layer's_highest_heavy_atom_Å": -2.4, "bonded_neighbours_Å": {"Ru87": "N155 2.23, Si143 2.27, 9 Ru at 2.58 to 2.80", "Ru91": "N155 2.05, 9 Ru at 2.61 to 2.80", "Si143": "N149 1.73, N146 1.78, N152 1.89, N155 2.07, Ru87 2.27", "N155": "C154 1.40, Ru91 2.05, Ru87 2.23, Ru92 2.34, Si143 2.07"}, "bader_charges_e": {"Ru87": -0.34, "Ru91": 0.19, "Si143": 2.73, "N155": -1.24}, "work_function_eV": 4.07, "dipole_e_Å": 0.95}, {"state": "the products on the surface", "energy_eV": -2.59, "lengths_Å": {"Si143–N155": 3.64, "Si143–Ru87": 2.28, "N155–Ru91": 2.21}, "height_of_its_Si_above_the_undisturbed_layer's_highest_heavy_atom_Å": -2.6, "bonded_neighbours_Å": {"Ru87": "Si143 2.28, 9 Ru at 2.56 to 2.77", "Ru91": "N155 2.21, 9 Ru at 2.59 to 2.75", "Si143": "N149 1.75, N146 1.80, N152 1.81, Ru87 2.28", "N155": "C154 1.22, Ru92 2.16, Ru91 2.21, Ru96 2.28"}, "bader_charges_e": {"Ru87": -0.34, "Ru91": 0.12, "Si143": 2.29, "N155": -1.46}, "work_function_eV": 3.95, "dipole_e_Å": 1.04}], "positions_Å": {"the reaction's top": "Ru82 8.09 3.09 12.36; Ru86 9.50 5.46 12.37; Ru87 6.71 5.39 12.36; Ru91 8.11 7.82 12.36; Ru92 5.34 7.80 12.38; Si143 7.47 5.10 14.47; O144 10.65 6.20 16.44; C145 9.90 5.92 15.60; N146 9.16 5.62 14.68; O147 4.41 5.36 16.77; C148 5.50 5.29 16.35; N149 6.65 5.19 15.99; O150 9.18 2.27 16.37; C151 8.58 2.76 15.49; N152 7.95 3.27 14.58; O153 5.66 8.25 15.40; C154 5.93 7.83 14.30; N155 6.97 7.01 13.86"}, "notes_on_the_results": {"doubts": ["Its saddle wasn't followed down to the reactants and the products."]}}], "not_searched": ["No further reaction was searched, since in the learned potential the precursor reacts freely with the face itself."], "note_on_the_rates": "The bound precursor hardly leaves at these temperatures, so its metal is taken up however slowly it then reacts.", "rates": {"celsius": [150, 250, 350], "gas_pressure_Pa": 10, "log10_collisions_with_a_site_per_second": [4.3, 4.2, 4.2], "the_whole_molecule": {"vibrations": "estimated", "entropy_of_adsorption_J_per_mol_K_at_250_C_and_1_bar": -273, "desorption": {"log10_prefactor_per_second_at_250_C": 22.2, "arrhenius_activation_energy_eV_at_250_C": {"r²SCAN+rVV10": 3.61, "rev-vdW-DF2": 3.25, "optB88-vdW": 3.29}, "log10_rate_constant_per_second": {"r²SCAN+rVV10": [-20.8, -12.5, -7.0], "rev-vdW-DF2": [-16.5, -9.1, -4.1], "optB88-vdW": [-17.0, -9.5, -4.4], "spread": [4.3, 3.4, 2.9]}}, "log10_share_of_sites_taken_if_it_did_not_react": {"r²SCAN+rVV10": [0.0, 0.0, 0.0], "rev-vdW-DF2": [0.0, 0.0, 0.0], "optB88-vdW": [0.0, 0.0, 0.0], "spread": [0.0, 0.0, 0.0]}}, "reactions": [{"equation": "Si(NCO)₄ → Si(NCO)₃* + NCO*", "note": "By r²SCAN+rVV10 at 150 °C its product mostly falls back, so its rate rests on the assumed further step, and would be higher if that is quicker, as when its parts move apart on the metal or one of them desorbs.", "vibrations": "estimated", "over_its_transition_state_from_the_bound_molecule": {"log10_prefactor_per_second_at_250_C": 12.7, "arrhenius_activation_energy_eV_at_250_C": {"r²SCAN+rVV10": 1.49, "rev-vdW-DF2": 1.48, "optB88-vdW": 1.49}, "log10_rate_constant_per_second": {"r²SCAN+rVV10": [-5.0, -1.6, 0.7], "rev-vdW-DF2": [-4.9, -1.5, 0.8], "optB88-vdW": [-5.1, -1.7, 0.6], "spread": [0.2, 0.2, 0.2]}}, "log10_reverse_rate_constant_per_second": {"r²SCAN+rVV10": [5.2, 6.2, 6.9], "rev-vdW-DF2": [5.8, 6.7, 7.4], "optB88-vdW": [4.7, 5.8, 6.6], "spread": [1.1, 0.9, 0.8]}, "log10_rate_of_first_reaching_its_product_per_site_per_second": {"r²SCAN+rVV10": [-5.0, -1.6, 0.7], "rev-vdW-DF2": [-4.9, -1.5, 0.8], "optB88-vdW": [-5.1, -1.7, 0.6], "spread": [0.2, 0.2, 0.2]}, "log10_rate_per_site_per_second": {"r²SCAN+rVV10": [-10.2, -7.9, -6.3], "rev-vdW-DF2": [-10.7, -8.2, -6.6], "optB88-vdW": [-9.7, -7.5, -6.0], "spread": [1.0, 0.7, 0.6]}}]}}, "run_times": ["annealing of the layer with the learned potential PET-MAD and D3(BJ), 2 runs (142 to 163 atoms): 579 to 764 s each on 16 vCPUs (Intel Xeon).", "search for the precursor's poses on the layer with the learned potential PET-MAD and D3(BJ), 2 runs (155 to 176 atoms): 656 to 1,102 s each on 16 vCPUs (AMD EPYC, Intel Xeon).", "search for the precursor's reaction in the layer with the learned potential PET-MAD and D3(BJ), 3 runs (155 to 176 atoms): 2,115 to 4,395 s each on 16 vCPUs (AMD EPYC, Intel Xeon).", "r²SCAN+rVV10 relaxation of a molecule in the DFT code, with the learned potential PET-MAD choosing the steps (13 atoms): 42 s on 8 vCPUs (AMD EPYC).", "r²SCAN+rVV10 single point of a molecule in the DFT code, with a search for lower electronic states (13 atoms): 39 s on 8 vCPUs (AMD EPYC).", "r²SCAN+rVV10 relaxation, with the learned potential PET-MAD choosing the steps, 19 runs (142 to 176 atoms): 132 to 1,441 s each on 16 vCPUs (AMD EPYC, Intel Xeon).", "anneals by molecular dynamics, and relaxations with a learned potential, and not DFT, 8 runs (155 to 176 atoms): 161 to 228 s each on one shared H100.", "r²SCAN+rVV10 single point, with a search for lower electronic states, 11 runs (142 to 176 atoms): 1,674 to 2,814 s each on 16 vCPUs (AMD EPYC, Intel Xeon).", "r²SCAN+rVV10 search for a saddle in the DFT code, with the learned potential PET-MAD choosing the steps, 6 runs (155 to 176 atoms): 537 to 2,923 s each on 16 vCPUs (AMD EPYC, Intel Xeon).", "r²SCAN+rVV10 held relaxation, with the learned potential PET-MAD choosing the steps (176 atoms): 661 s on 16 vCPUs (Intel Xeon).", "rev-vdW-DF2 single point, with a search for lower electronic states, 11 runs (142 to 176 atoms): 667 to 3,481 s each on 16 vCPUs (AMD EPYC, Intel Xeon).", "optB88-vdW single point, with a search for lower electronic states, 11 runs (142 to 176 atoms): 680 to 1,530 s each on 16 vCPUs (AMD EPYC, Intel Xeon).", "rev-vdW-DF2 single point of a molecule in the DFT code, with a search for lower electronic states (13 atoms): 60 s on 8 vCPUs (Intel Xeon).", "optB88-vdW single point of a molecule in the DFT code, with a search for lower electronic states (13 atoms): 60 s on 8 vCPUs (Intel Xeon)."]}